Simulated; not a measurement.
{"formula": "AgZnInSe3", "space_group": "Cm", "property": "point defect", "of": {"defect": "Li on Zn's site"}, "method": {"name": "r²SCAN+rVV10 supercell at one k-point, searched from several starting structures in PBEsol, corrected for its size, and set against HSE06's band edges", "program": "VASP 6.6.1, with our DFT code for the band edges and the permittivity, and pydefect 0.10.1 for the correction", "known_error": "Twenty-four acceptors' levels were 0.26 eV from measured ones on average, and mostly too deep; formation energies were 0.5 eV off for Schottky and Frenkel pairs, nearly all in halides, and a like calculation of neutral oxygen vacancies was 0.8 eV off."}, "notes": ["Charges from +1 to −1 were calculated, in a supercell of 48 atoms whose images lie 10.2 Å apart. There, at one mean-value k-point, away from Γ, VASP relaxed eight defect structures with PBEsol, and then, with r²SCAN+rVV10, the best at each charge that the defect held. A relaxation stops, often at its first step in the second functional, once it is predicted to gain under 4 meV more in the first or 8 meV in the second, and that gain is counted. One that runs out of steps may have up to 50 meV left. The size correction (after Kumagai and Oba) uses a static permittivity of 9.7 to 10.5 by axis, from our DFT code's perturbation theory with r²SCAN. That functional gives this crystal a direct gap of only 0.42 eV, so the permittivity is a rough one, from a coarse k-mesh that avoids the points of high symmetry.", "Only the nearest neighbours are listed, so longer bonds may be left out.", "The remaining notes are on the crystal's structure and ground state.", "r²SCAN+rVV10 puts Cu's and Ag's filled d levels too high, so such a compound's gap is typically 0.6 to 1.1 eV too narrow, and can close."], "caution": "Some of these results are doubtful; see the notes after them.", "structure": {"cell": {"a": 13.861, "b": 4.132, "c": 5.985, "beta": 115.6}, "sites": [["Ag", "2a", 0, 0, 0], ["Zn", "2a", 0.3405, 0, 0.3465], ["In", "2a", 0.6696, 0, 0.6629], ["Se", "2a", 0.1792, 0, 0.9424], ["Se", "2a", 0.496, 0, 0.2661], ["Se", "2a", 0.8344, 0, 0.5642]], "relaxed_in": "r²SCAN+rVV10", "starting_structure": "a calculated one, made by putting other elements into a structure from the Materials Project or the Crystallography Open Database and relaxing it with the learned potential PET-OMat"}, "values": {"host_band_gap_eV": 0.95, "stable_charges": [0, -1], "further_charges_may_be_stable": true, "transition_levels": [{"charges": "0/-1", "above_valence_band_eV": null, "below_conduction_band_eV": null}], "formation_energy_with_fermi_level_at_valence_band_top_eV": {"0": null, "-1": 0.67}, "formation_energy_with_fermi_level_in_mid_gap_eV": 0.19, "growth_for_these_energies": {"favours_the_defect": "most", "chemical_potentials_from_elements_at_0_K_eV": {"Li": -2.27, "Zn": -1.61}, "in_equilibrium_with": ["the phases into which the crystal would decompose, in its place", "solid ZnSe from the Materials Project", "solid AgInSe₂ from the Materials Project", "solid AgSe₂ (structure by analogy)", "solid Ag₂Se from the Materials Project", "solid LiInSe₂ from the Materials Project"]}}, "ground_state": {"method": "r²SCAN+rVV10", "program": "our DFT code", "energy_above_hull_meV_per_atom": 18, "magnetic_order": "none"}, "notes_on_the_results": {"notes": ["Aligned by the mean electrostatic potential, HSE06's valence-band top lies 0.36 eV below r²SCAN+rVV10's, and its conduction-band bottom 0.24 eV above r²SCAN+rVV10's, whose gap is 0.35 eV with the supercell's settings. Unless it is said below, a deep level stays put while those edges move, so its depth changes by that edge's shift.", "The level (0/−1) isn't settled: at a charge of 0, the search for a trapped hole found only one that has at most a quarter of its orbital on any one atom, and whose depth this method can't give. It isn't known whether the defect can turn positive.", "At a charge of −1, it has 4 Se at 2.44 to 2.52 Å, where Zn had 4 Se at 2.40 to 2.48 Å.", "These energies put the crystal 18 meV per atom above its competing phases of other formulas, which is within the functional's error, so it is taken as level with them, which narrows the chemical potentials' range or fixes them.", "These further numbers aren't settled. By r²SCAN+rVV10's own states, at +1, 0 and −1, (0/−1) lies 0.19 eV inside the valence band. A carrier in a wide orbital is counted from its band edge there, and moves with it from r²SCAN to HSE06. The energy of a hole in a wide orbital depends on the cell. At its one k-point, the perfect crystal's highest filled level lies 0.38 eV below the valence-band top. At a charge of 0 the search for a trapped hole found one that is bound by 0.16 eV, but only 19% of it lies on its leading atom. The distortion that traps the hole costs 0.12 eV, so that its light would peak at 0.67 eV.", "These numbers aren't settled, and are only for information. With the Fermi level at the valence-band top, the formation energy came out at 0.56 eV or less at a charge of 0. A bound isn't a run's energy, but that of the next charge with a weakly bound carrier added.", "With the Fermi level at the valence-band top, the formation energy is 1.36 eV at a charge of +1. By these runs that charge is never stable, and in a larger cell the defect may not keep it.", "With the Fermi level less than 0.28 eV below the conduction-band bottom its energy is below zero, so it would form until it had pushed the Fermi level back."]}, "run_times": {"this_property": ["Our DFT code, r²SCAN single point, 2 runs (6 atoms): 14 s (64 k-points) and 22 s (243 k-points) on 4 vCPUs (AMD EPYC).", "Our DFT code, r²SCAN single point with band energies (6 atoms, 144 k-points, bands at 283 k-points): 15 s on 16 vCPUs (AMD EPYC).", "Our DFT code, r²SCAN single point with band energies, 2 runs (6 atoms): 9 s (135 k-points, bands at 4 k-points) and 14 s (144 k-points, bands at 10 k-points) on 4 vCPUs (AMD EPYC).", "Our DFT code, HSE06 single point with band energies (6 atoms, 135 k-points, bands at 1 k-point): 85 s on 16 vCPUs (AMD EPYC).", "Our DFT code, HSE06 single point (6 atoms, 135 k-points): 72 s on 16 vCPUs (AMD EPYC).", "Our DFT code, r²SCAN DFPT permittivity and Born charges with their ground state (6 atoms, 48 k-points): 2.8 min on 4 vCPUs (AMD EPYC).", "Our DFT code, r²SCAN DFPT Γ-point phonons with their ground state (6 atoms, 48 k-points): 4.2 min on 16 vCPUs (AMD EPYC).", "pydefect, finite-size charge corrections, 15 runs: 2 to 4 s each on 4 vCPUs (AMD EPYC), summing to 41 s.", "Its runs, timed or not, include those on the perfect crystal, and any on an element, but not those behind its hull of competing phases."]}}